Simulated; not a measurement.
{"formula": "PaOSI", "space_group": "R3m", "property": "refractive index and optical absorption", "method": {"name": "r²SCAN+rVV10 by independent particles, moved to HSE06's gap, without excitons, local fields, phonons or spin–orbit coupling", "program": "dft", "known_error": "In our tests on 54 crystals with direct gaps over 1.2 eV, it missed the refractive index measured below the gap by 3% on average, while Abbe numbers were about a quarter too high, and absorption near the edge was often only half the measured."}, "notes": ["Local fields would lower the index and the absorption most for light polarised perpendicular to its layers. In our tests on four layered semiconductors, that index less the one within the layers was 0.2 to 0.6 too high, so a large birefringence may be half the real one, and a small one many times too small or of the wrong sign. If p, d or f levels of Pa and I form a band edge, spin–orbit coupling mixes them, which can brighten a weak or forbidden transition, though not one that parity forbids, and can shrink the spread between polarisations. r²SCAN+rVV10 misplaces the f levels of Pa, so the transitions from or to them are unreliable.", "The onsets share the error of HSE06's gap. In our three tests on gaps that end in an empty f level, HSE06 without spin–orbit coupling lay 0 to 1.1 eV above the measured optical gap.", "The remaining notes are on the crystal's structure and ground state.", "Few compounds of Pa have been made, so a missing competing phase is likelier than usual.", "The ground state's two gaps alone don't show whether spin–orbit coupling has inverted the bands.", "Where empty 5f levels set the gap, that in r²SCAN+rVV10 can be far narrower than a hybrid functional's, and we haven't tested it against measurement.", "With spin–orbit coupling a gap in r²SCAN+rVV10 is usually too narrow, unless the bands are inverted, so it needn't be nearer the real one than the gap without."], "caution": "Some of these results are doubtful; see the notes after them.", "structure": {"cell": {"a": 3.861, "c": 21.716}, "sites": [["Pa", "3a", 0, 0, 0], ["O", "3a", 0, 0, 0.3241], ["S", "3a", 0, 0, 0.7416], ["I", "3a", 0, 0, 0.5538]], "relaxed_in": "r²SCAN+rVV10", "starting_structure": "a calculated one from the Alexandria database"}, "values": {"refractive_index_at_long_wavelengths": 2.82, "electronic_permittivity": 7.95, "refractive_index_at_589_nm": 3.26, "refractive_index_at_589_nm_by_polarisation": {"across c": 3.33, "along c": 3.15}, "birefringence_at_long_wavelengths": 0.205, "birefringence_at_589_nm": 0.188, "abbe_number": null, "onset_of_direct_absorption_at_1_per_μm_eV": 1.84, "onset_above_band_gap_eV": 0.16, "onset_of_direct_absorption_at_10_per_μm_eV": 1.98, "direct_absorption_at_589_nm_per_μm": 14, "efficiency_of_an_ideal_solar_cell_0.5_μm_thick_by_direct_absorption_percent": 23.4}, "ground_state": {"method": "r²SCAN+rVV10", "program": "dft", "energy_above_hull_meV_per_atom": 13, "magnetic_order": "none"}, "notes_on_the_results": {"notes": ["Every transition is moved up by 0.71 eV, which makes the least direct gap 1.83 eV, as in HSE06. The band gap in HSE06 is 1.68 eV, and without phonons nothing is absorbed between the two.", "The transition across r²SCAN+rVV10's least direct gap, at Γ, is weak: its Kane energy 2|p|²/m is 0.20 eV, as a mean over polarisations (0.30 across c and 0.00 along c). That is summed over the 2 transitions within about 0.03 eV of the lowest. The first transition at that point whose mean Kane energy is 1 eV or more lies 2.66 eV higher.", "Some polarisation reaches 1 per μm at 1.83 eV, and at 1.96 eV all of them do, a spread of 0.13 eV. By axis, it is first reached at 1.83 eV across c and 1.96 eV along c.", "Up to 9 eV, the mean ε₂, smoothed by 0.1 eV, has peaks of 8.3 at 3.8 eV, 7.7 at 7.0 eV and 5.1 at 8.6 eV.", "Light of 589 nm lies above the direct gap, so the index there is the real part of a complex one, which we haven't tested and which can change fast with the wavelength. The mean index rises by 0.0063 from 656 to 486 nm, for an Abbe number of 359.2, which doesn't count, since the crystal absorbs at or near those wavelengths.", "Sunlight (AM1.5G) offers 23.2 mA/cm² above the band gap of 1.68 eV, of which a film 500 nm thick on a mirror, with no reflection at its front, absorbs 18.5 by direct transitions. With only the radiative loss of a perfect absorber with that gap, a film's efficiency would be 23.4%.", "Spin–orbit coupling, which is left out, narrows the least direct gap by 0.55 eV, and may move the onsets by as much. A solar cell's efficiency could be far from this one."]}, "run_times": {"this_property": ["HSE06 single point with band energies (4 atoms, 196 k-points, bands at 4 k-points): 77 s on 16 vCPUs (Intel Xeon).", "r²SCAN+rVV10 single point with independent-particle optics (4 atoms, 432 k-points, 52 bands, k·p interpolation between the k-points): 33 s on 4 vCPUs (Intel Xeon).", "r²SCAN+rVV10 single point with independent-particle optics (4 atoms, 432 k-points, 1 k-point for the optics, 19 empty bands): 20 s on 4 vCPUs (Intel Xeon).", "Together these used 24 vCPU-minutes."]}}